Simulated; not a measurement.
{"formula": "NiPdGa", "space_group": "P4/nmm", "property": "orbital make-up of the electronic states", "method": {"name": "r²SCAN, with Löwdin's projections of the states", "program": "our DFT code", "known_error": "In our tests on 61 crystals, our DFT code and VASP agreed within 0.05 eV on a centre and 1 point on a share nine times in ten, but another choice of orbitals often changes a share by 10 to 60% of itself, and typically moves a centre by 0.1 eV, or by 0.3 for an early metal's d and 0.7 for a metal's p."}, "notes": ["Our DFT code projects the states on free atoms' orbitals, made orthogonal by Löwdin's method, and our own script averages over energy, so counts and shares are approximate.", "A shell's centre is the mean energy of the middle 80% of its filled states, over all its element's atoms, and its marks are the means around their 10% and 90% points. Its count includes its share of the bonds, so a formally empty shell has one too.", "Energies are from the Fermi level, and states are counted down to −12 eV, or −17 for Ga 4s and Ga 4p. A shell may have gaps between its marks, so its centre is a mean and needn't be a level. Weight in a distant band can pull a mark far out, and the centre too.", "Densities of states are of both spins, and are converged to about 5%, except beside narrow peaks and in dips. Those at the Fermi level are averaged over about 0.1 eV, so beside a steep edge they take in its tail.", "The rest of the states lies in shells that aren't named, such as most elements' outer s, or in no orbital, as between the atoms. Most metals' empty p shells aren't projected on, so their neighbours' counts and shares take in part of that weight."], "structure": {"origin_choice": 2, "cell": {"a": 3.537, "c": 6.408}, "sites": [["Ni", "2a", 0.75, 0.25, 0], ["Pd", "2c", 0.25, 0.25, 0.3556], ["Ga", "2c", 0.25, 0.25, 0.7471]], "relaxed_in": "r²SCAN", "starting_structure": "a calculated one from the Alexandria database"}, "values": {"filled_shells": {"Ni 3d": {"electrons_per_atom": 8.9, "centre_eV": -1.54, "lower_mark_eV": -3.3, "upper_mark_eV": -0.5}, "Pd 4d": {"electrons_per_atom": 9.3, "centre_eV": -3.06, "lower_mark_eV": -4.8, "upper_mark_eV": -1.4}, "Ga 4s": {"electrons_per_atom": 1.2, "centre_eV": -7.19, "lower_mark_eV": -9.0, "upper_mark_eV": -2.4}, "Ga 4p": {"electrons_per_atom": 2.3, "centre_eV": -3.61, "lower_mark_eV": -6.4, "upper_mark_eV": -0.9}}, "states_at_the_fermi_level_per_eV_per_atom": 0.5, "mean_states_per_eV_per_atom_in_ranges_from_the_fermi_level": {"−1.5 to 0 eV": 1.39, "−0.3 to 0 eV": 0.61, "0 to 0.3 eV": 0.43, "0 to 1.5 eV": 0.21}, "shares_at_the_fermi_level_percent": {"Ni 3d": 51, "Ga 4p": 19, "Pd 4d": 15, "Ga 4s": 8, "the rest": 8}, "states_at_the_fermi_level_per_eV_per_atom_of_its_element": {"Ni 3d": 0.75, "Pd 4d": 0.23, "Ga 4s": 0.11, "Ga 4p": 0.28}}, "ground_state": {"method": "r²SCAN", "program": "our DFT code", "energy_above_hull_meV_per_atom": 44, "magnetic_order": "none"}, "notes_on_the_results": {"notes": ["Within 1.5 eV of the Fermi level the density of states, per eV and atom and averaged over about 0.1 eV, is highest (2.46) at −0.85 eV. It stays above half of that from −1.18 to −0.48 eV. Within 1.5 eV of the Fermi level it is lowest (0.087) at +1.05 eV."]}, "run_times": {"this_property": ["Our DFT code, r²SCAN single point with density of states (6 atoms, 600 k-points, 3,610-point k-mesh for the density of states): 31 s on 4 vCPUs (AMD EPYC)."]}}